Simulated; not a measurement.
{"formula": "GaS", "space_group": "R-3m", "property": "doping limits", "method": {"name": "r²SCAN+rVV10 supercells of the charged native defects, at one k-point, corrected for their size, and set against HSE06's band edges", "program": "VASP 6.6.1, with our DFT code for the band edges and the permittivity, and pydefect 0.10.1 for the correction", "known_error": "Where two crystals' limits differed by 0.75 eV or more, the one with the lower value had reached the higher measured carrier density in 26 of 26 p-type pairs, mostly against three oxides, and 36 of 47 n-type ones, and in wide gaps the limits can be too hopeful by 0.7 eV or more."}, "notes": ["The limits are from vacancies of Ga and S; the vacancy of a whole Ga₂ group; interstitial Ga and S; the antisites Ga on S and S on Ga. Net charges are in brackets, with any spin. The elements' usual charges are no guide here, so each is taken with its electrons paired at growing charges of both signs, up to one that is too great for it, and beyond 4 only as far as its ions' full charges lead. Unpaired electrons are tried where one of those states has a level for them. A listed state needn't be the defect's stable one anywhere in the gap, and at a high charge may include carriers that the host traps beside it. A defect that rebuilds its bonds in a way that wasn't calculated may cost less, which would make a limit too hopeful. No group was calculated as an interstitial. The supercell has 48 atoms, and its images lie 10.8 Å apart. There, at one mean-value k-point, away from Γ, VASP relaxed 91 defect structures with PBEsol, and then, with r²SCAN+rVV10, each defect's best at each charge that it held. A relaxation stops, often at its first step in the second functional, once it is predicted to gain under 4 meV more in the first or 8 meV in the second, and that gain is counted. One that runs out of steps may have up to 50 meV left. The size correction (after Kumagai and Oba) uses a static permittivity of 5.4 to 9.5 by axis.", "A limit is the Fermi level at which the first of these native defects costs nothing, and says nothing of whether a dopant dissolves or is shallow.", "The remaining notes are on the crystal's structure and ground state.", "A real form can lie above another if it is made at high pressure or temperature. DFT can also misrank two forms, as r²SCAN puts rutile above anatase, and hcp Co above bcc.", "The gap in r²SCAN+rVV10 is typically 20 to 30% too narrow, by our tests."], "values": {"host_band_gap_eV": 2.42, "p_type_limit_above_valence_band_eV": -0.56, "n_type_limit_below_conduction_band_eV": 0.0, "growth_for_these_limits": "the best for each doping"}, "structure": {"cell": {"a": 3.588, "c": 23.256}, "sites": [["Ga", "6c", 0, 0, 0.0523], ["S", "6c", 0, 0, 0.2351]], "relaxed_in": "r²SCAN+rVV10", "starting_structure": "a calculated one from the Materials Project"}, "ground_state": {"method": "r²SCAN+rVV10", "program": "our DFT code", "energy_above_hull_meV_per_atom": 6, "magnetic_order": "none"}, "notes_on_the_results": {"notes": ["Aligned by the mean electrostatic potential, HSE06's valence-band top lies 0.29 eV below r²SCAN+rVV10's, and its conduction-band bottom 0.18 eV above r²SCAN+rVV10's, whose gap is 1.95 eV with the supercell's settings. The chemical potentials are bounded by the crystal's competing phases, calculated in our DFT code with r²SCAN+rVV10 at 0 K. Any lower form of its own formula is ignored.", "p-type limit: −0.56 eV, counted from the valence-band top into the gap, and so inside the band. Only with the Fermi level there would interstitial Ga (3+) cost nothing. This is in the growth that favours p-type doping most, with chemical potentials, counted from the elements at 0 K, of −0.57 eV for Ga and −0.96 eV for S, in equilibrium with solid Ga₇S₁₀ (structure by analogy). The limit depends on how stable solid Ga₇S₁₀ really is, for which only a predicted structure was used.", "In that growth, with the Fermi level at the valence-band top, the formation energies, in the order in which the donors would pin it, are 1.68 eV for interstitial Ga (3+), 1.17 eV for interstitial Ga (2+, spin 1/2), 2.94 eV for Ga on S (3+), 1.05 eV for interstitial Ga (+), 2.22 eV for the S vacancy (2+), 2.83 eV for Ga on S (2+, spin 1/2), 5.79 eV for the Ga₂ vacancy (4+), 4.68 eV for the Ga₂ vacancy (3+, spin 1/2), 4.29 eV for interstitial S (2+), 4.59 eV for the Ga₂ vacancy (2+), 2.91 eV for Ga on S (+), 3.14 eV for interstitial S (+, spin 1/2), 3.51 eV for S on Ga (+) and 4.30 eV for the Ga₂ vacancy (+, spin 1/2). Where a defect costs more at a greater charge, by these energies it never takes that charge with the Fermi level in the gap. Interstitial Ga (3+) has 6 S at 2.57 Å.", "n-type limit: 0.00 eV, counted from the conduction-band bottom into the gap, and so inside the band. Only with the Fermi level there would the Ga vacancy (3−) and the S vacancy (2−) cost nothing. In a gap this wide, the error in that edge leaves it open whether n-type doping is hindered. This is in the growth that favours n-type doping most, with chemical potentials, counted from the elements at 0 K, of 0.00 eV for Ga and −1.54 eV for S, in equilibrium with elemental Ga.", "In that growth, with the Fermi level at the conduction-band bottom, the formation energies, in the order in which the acceptors would pin it, are 0.01 eV for the Ga vacancy (3−), 0.01 eV for the S vacancy (2−), 0.28 eV for the Ga₂ vacancy (4−), 0.61 eV for the S vacancy (3−, spin 1/2), 0.43 eV for the Ga vacancy (2−, spin 1/2), 0.76 eV for Ga on S (3−), 0.62 eV for Ga on S (2−, spin 1/2), 0.93 eV for S on Ga (3−), 1.45 eV for the S vacancy (4−), 2.37 eV for S on Ga (4−, spin 1/2), 3.33 eV for S on Ga (5−), 0.71 eV for the S vacancy (−, spin 1/2), 0.71 eV for the Ga vacancy (−), 0.85 eV for Ga on S (−), 2.65 eV for interstitial S (3−, spin 1/2), 1.79 eV for S on Ga (2−, spin 1/2), 3.73 eV for interstitial S (4−), 2.85 eV for interstitial Ga (3−), 2.75 eV for interstitial Ga (2−, spin 1/2), 3.81 eV for interstitial S (2−), 2.16 eV for interstitial Ga (−), 2.53 eV for S on Ga (−) and 4.10 eV for interstitial S (−, spin 1/2). Where a defect costs more at a greater charge, by these energies it never takes that charge with the Fermi level in the gap. For a lower form of interstitial Ga (3−) and a lower form of interstitial S (4−) there is only a rough estimate from PBEsol, by which each would pin the Fermi level later. Around the Ga vacancy (3−), its 3 nearest S (at first 2.33 Å away) move by under 0.05 Å on average, and its nearest Ga (at first 2.43 Å away) moves about 0.9 Å inwards.", "HSE06 often falls short in a gap this wide. DD-RSH-CAM, a hybrid whose exact exchange follows the crystal's screening in r²SCAN, puts the band edges 2.8 eV apart, by our DFT code and without spin–orbit coupling. With its edges in place of HSE06's, the same defects would give a p-type limit of −0.36 eV and an n-type limit of 0.16 eV. In our tests on four oxides and nitrides, published n-type limits lay within about 0.2 eV of DD-RSH-CAM's, and three p-type ones between the two hybrids'.", "The Ga vacancy (+), the S vacancy (4+), the S vacancy (+), the S vacancy (3+), interstitial S (4+), interstitial S (3+), Ga on S (5+), Ga on S (4+), S on Ga (3+), S on Ga (2+) and the Ga₂ vacancy (2−) are left out, since each doesn't hold that charge here, and takes electrons from the valence band or from distant atoms. The Ga₂ vacancy (6−) is left out, since it doesn't hold that charge here, and gives electrons to the conduction band or to distant atoms. Whether a defect holds a charge was tested only in PBEsol or r²SCAN, so a state that is left out might be held with the Fermi level between r²SCAN's band edge and HSE06's. Both limits lie beyond r²SCAN's own band edges, so such a state could pin the Fermi level sooner. A hole or an electron in a wide orbital that is made of a band's own states is taken to move with that band's edge from r²SCAN to HSE06. The formation energies above include that change, which is 0.58 eV for the Ga₂ vacancy (2+), 0.58 eV for the Ga₂ vacancy (4+), 0.29 eV for the Ga₂ vacancy (+, spin 1/2), 0.29 eV for the Ga₂ vacancy (3+, spin 1/2), 0.58 eV for interstitial S (2+), 0.18 eV for interstitial Ga (2−, spin 1/2), 0.18 eV for interstitial S (3−, spin 1/2) and 0.18 eV for S on Ga (4−, spin 1/2).", "The remaining notes are on the crystal's structure and ground state.", "The crystal lies 6 meV per atom above another structure of this formula, a measured one (COD 9008966) in space group P6_3/mmc."]}, "run_times": {"this_property": ["Our DFT code, r²SCAN single point, 2 runs (4 atoms): 3 s (100 k-points) and 9 s (512 k-points) on 4 vCPUs (Intel Xeon).", "Our DFT code, r²SCAN single point with band energies, 3 runs (4 atoms): from 3 s (100 k-points, bands at 25 k-points) to 5 s (100 k-points, bands at 94 k-points) on 4 vCPUs, summing to 11 s.", "Our DFT code, HSE06 single point with band energies (4 atoms, 100 k-points, bands at 2 k-points): 8 s on 16 vCPUs (AMD EPYC).", "Our DFT code, r²SCAN DFPT Γ-point phonons, permittivity and Born charges with their ground state (4 atoms, 242 k-points, 512-point k-mesh for the density and further k-points of its own for the field's response): 44 s on 4 vCPUs (Intel Xeon 6975P-C).", "pydefect, finite-size charge corrections, 130 runs: 1 to 4 s each on 4 vCPUs, summing to 5.8 min.", "Our DFT code, r²SCAN DFPT permittivity and Born charges with their ground state (4 atoms, 242 k-points, 512-point k-mesh for the density and further k-points of its own for the field's response): 40 s on 4 vCPUs (AMD EPYC).", "Our DFT code, RPA@r²SCAN dielectric matrix at one q-point with its ground state (4 atoms, 16 k-points, 776 empty bands, 150 eV screening cutoff): 7 s on 4 vCPUs (AMD EPYC).", "Our DFT code, DD-RSH-CAM single point (4 atoms, 100 k-points): 6 s on 16 vCPUs (AMD EPYC).", "Our DFT code, DD-RSH-CAM's screened stand-in single point with band energies (4 atoms, 100 k-points, bands at 2 k-points): 14 s on 16 vCPUs (Intel Xeon).", "Its runs, timed or not, include those on the perfect crystal, and any on an element, but not those behind its hull of competing phases."]}}